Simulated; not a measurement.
{"formula": "Pt6ZnBi", "space_group": "P4/mmm", "property": "Bader charges", "method": {"name": "r²SCAN, with Bader's analysis of the density", "program": "our DFT code", "known_error": "In our tests on over 100 crystals, our DFT code's and VASP's mean charges of an element differed by 0.01 e in the median, and by about 0.3 e at most, in perchlorates, where our DFT code's match a calculation with all the electrons."}, "notes": ["Sites are numbered by element in the order of the structure's list, and are given only where an element's atoms differ by 0.05 e or more.", "A Bader charge is not an oxidation state: in a salt it's usually smaller, and in an alloy it also counts how the atoms share the space.", "Our own script averages the atoms' charges, and gives any maximum of the density on a bond between two like atoms of a non-metal or metalloid to those atoms.", "Electrons between the atoms, as in an electride, count as an atom's unless the density has a maximum there.", "The values leave out spin–orbit coupling."], "structure": {"cell": {"a": 4.007, "c": 8.044}, "sites": [["Pt", "1a", 0, 0, 0], ["Pt", "1b", 0, 0, 0.5], ["Pt", "4i", 0, 0.5, 0.2314], ["Zn", "1c", 0.5, 0.5, 0], ["Bi", "1d", 0.5, 0.5, 0.5]], "relaxed_in": "r²SCAN", "starting_structure": "a calculated one from the Alexandria database"}, "values": {"mean_charges_e": {"Pt": -0.31, "Zn": 0.81, "Bi": 1.08}, "charges_of_unlike_sites_e": {"Pt1": -0.19, "Pt2": -0.43, "Pt3": -0.32}, "mean_basin_volumes_Å3": {"Pt": 17.2, "Zn": 9.9, "Bi": 16.3}}, "ground_state": {"method": "r²SCAN", "program": "our DFT code", "energy_above_hull_meV_per_atom": 45, "magnetic_order": "none"}, "run_times": {"this_property": ["Our DFT code, r²SCAN single point with Bader charges (8 atoms, 648 k-points): 24 s on 4 vCPUs (AMD EPYC)."]}}